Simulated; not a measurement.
{"formula": "AgCrSnCl6", "space_group": "P312", "property": "band gap", "method": {"name": "HSE06, without phonons or spin–orbit coupling, but for the values that name the coupling", "program": "dft", "known_error": "In our tests on 44 magnetic insulators of 3d metals, HSE06 missed the measured gap, mostly an edge of absorption, by 0.7 eV on average, and was usually too wide."}, "notes": ["Whether the gap is direct is judged in the zone of the magnetic cell, which is twice as large as the crystal's primitive cell and folds its bands.", "That is with the moments along c, and is only an estimate, since a magnet's band edges may be other states in the two methods.", "The remaining notes are on the crystal's structure and ground state.", "r²SCAN+U+rVV10 can choose the wrong magnetic order, or give one to a crystal that really has none."], "values": {"band_gap_eV": 2.07, "gap_type": "indirect", "least_direct_gap_eV": 2.35, "band_gap_with_spin_orbit_eV": 2.04, "sizes_of_the_largest_moments_within_atomic_spheres_μB": {"Cr": 2.79}}, "structure": {"cell": {"a": 6.564, "c": 5.926}, "sites": [["Ag", "1a", 0, 0, 0], ["Cr", "1c", "1/3", "2/3", 0], ["Sn", "1f", "2/3", "1/3", 0.5], ["Cl", "6l", 0.0413, 0.3706, 0.2325]], "relaxed_in": "r²SCAN+U+rVV10 (U = 1 eV on Cr)", "starting_structure": "a calculated one from the Alexandria database"}, "ground_state": {"method": "r²SCAN+U+rVV10", "program": "dft", "energy_above_hull_meV_per_atom": 65, "band_gap_eV": 1.12, "band_gap_with_spin_orbit_eV": 1.1, "magnetic_order": "antiferromagnetic"}, "notes_on_the_results": {"notes": ["The gap with spin–orbit coupling is HSE06's, less the 0.03 eV that the coupling takes from the gap in r²SCAN+U+rVV10 on this structure."]}, "run_times": {"this_property": ["HSE06 single point with band energies (18 atoms, 18 k-points, bands at 9 k-points, spin-polarised): 1.7 min on 16 vCPUs (AMD EPYC)."]}}